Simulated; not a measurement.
{"film": "amorphous InGaZnO₄ of low density (5.24 g/cm³)", "defect": "one H in an oxygen vacancy", "method": "Plane-wave PAW DFT in VASP 6.6.1, with the potentials In_d, Ga_d_GW, Zn, O and H, at 450 eV, in a periodic amorphous cell of about 72 metal atoms, made self-consistent at the one k-point (¼, ¼, ¼). Each run begins with a rough one in PBEsol, which in a charged cell gives a BRMIX warning, as it starts from neutral atoms. Every run is a single point at a structure that r²SCAN relaxed in our DFT code, in a cell that a learned potential had quenched. A defect's structure is a minimum from a search about one site. It needn't be the lowest there, nor its charge the stable one. The cell has one defect for about 100 O, and a uniform background cancels any charge. Its O are matched to the perfect film's by the least movement, which also names any vacant site, and a distance from the defect is from the nearest of that site and its H. r²SCAN and LAK are meta-GGAs, and HSE06 is a screened hybrid. A quadrupole coupling, as NMR sees it, is C_Q = eQV_zz/h, where V_zz is the largest principal value in size of the electric field gradient at the nucleus, with the atoms at rest and no spin. η is that tensor's asymmetry, from 0 to 1, and near 1 the sign of C_Q means little. Q is 2.85783 for ²H, −25.58 for ¹⁷O, 772 for ¹¹⁵In, 107 for ⁷¹Ga and 122 for ⁶⁷Zn, in mb (Pyykkö, Mol. Phys. 116, 1328, 2018), the last good to 8%. The cores are frozen, so their polarisation is left out. The atoms described are any H, any hydroxyl's O, the nearest metal to any H on metal and, where electrons are trapped, the nearby metal or pair of metals whose spheres gain most s electrons in r²SCAN. Beside an H, those must also match the metals that hold the electrons in our DFT code. If that leaves no O or no metal, the most changed one is added, which is that within 4 Å whose 1s level the defect moves most, up or down. In, Ga and Zn count as bonded to O within 2.65, 2.35 and 2.5 Å, and to H within 2.45, 2.2 and 2.25, and H to O within 1.3.", "film's_making": "The film is modelled by 8 cubic, periodic and stoichiometric cells of 168 atoms, with no surface and no hydrogen of their own. A learned potential cooled each from a melt, at 10 K/ps from 1,900 to 700 K, in a swollen box that it then released, which left it less dense, with wider voids. r²SCAN relaxed the cells to zero pressure, though a cube keeps a shear stress of about 1 GPa, and aged them: it put a vacancy (neutral, and +2) or a proton at each O, or a hydride beside each metal atom, relaxed, undid that and relaxed again, and kept any form that was over 0.04 eV lower with no O–O or metal–metal bond. A wider search can still find lower ones. A sputtered or ALD film isn't made so, and its structure may differ.", "known_errors": "Against PySCF's r²SCAN with all electrons in 11 small molecules, the gradients at In, Ga and Zn were on average 10 to 12% too small with the usual potentials, and 2 to 4% with semicore ones, which free the next s and p shells. With either they were about 4% too small at O, and 3% too large at H. In four cells of amorphous InGaZnO₄, semicore potentials raised In's by 10%, Ga's by 9% and Zn's by 4%. No value here is corrected for that. In five defects' cells with the usual potentials, a cutoff of 600 eV or four k-points moved an element's in r²SCAN by under 1% on average. No larger cell was tried, and no second code has repeated a film.", "lab_check": "Against seven measured couplings of Zn, Ga and O in crystalline oxides and hydroxides, r²SCAN's median miss was 20%, which misses our bar of 15%, LAK's 20% and HSE06's 18%. r²SCAN's were 20 to 26% too small at three Ga, 43% at the one Zn, and up to 17% too large at three O. With semicore potentials, which we tried afterwards, its median miss was 18%. We found none at In or H, or in a film.", "series": "Quadrupole couplings: single H atoms in oxygen vacancies in amorphous InGaZnO₄ of low density (5.24 g/cm³)", "cell": {"name": "cell 4, site 124", "atoms_with_no_defect": "In24 Ga24 Zn24 O96", "side_Å": 13.5, "film's_density_g/cm³": 5.24}, "charge": "+1", "hydrogen_is": "H on metal", "metals_about_the_vacant_site_in_the_perfect_film": "In2Zn2", "atoms_within_4_Å_of_the_defect_or_described_below,_by_their_numbers_in_this_cell,_xyz_in_Å": "the vacant site: 0.36 -0.20 -0.16; H 167: 0.00 0.00 0.00; In 0: -1.67 -0.06 0.67; Zn 51: 0.79 1.90 0.69; O 77: -0.93 1.96 1.52; O 131: -1.85 -2.26 0.60; O 97: 2.09 2.19 -0.64; O 132: 0.36 -1.63 2.56; O 157: -3.03 0.28 -0.89; O 83: 2.94 -2.14 -0.42; Zn 52: 0.72 -1.51 -3.10; In 1: 2.26 -2.22 1.66; O 162: -1.24 -1.39 -2.90; Ga 40: -0.57 -3.01 1.64; Ga 24: -2.40 -0.01 -2.59; O 136: 1.87 -0.03 -3.36; In 2: 3.08 1.14 -2.03; O 166: 0.93 -3.62 0.80; O 134: 2.26 1.76 2.19; O 106: -2.85 0.14 2.37; O 88: 0.63 -3.31 -2.48", "about_this_form": ["The film doesn't go back once this defect is undone, so its changes include a lasting rearrangement."], "nuclei": [{"nucleus": "²H of atom 167", "is": "an H on metal", "neighbours_(and_how_many_O_each_metal_has)": "In at 1.80 Å (4 O), Zn at 2.17 Å (4 O); nearest O at 2.65 and 2.98 Å", "C_Q_MHz": {"r²SCAN": 0.044, "LAK": 0.046, "HSE06": 0.045}, "η": {"r²SCAN": 0.25, "LAK": 0.26, "HSE06": 0.26}}, {"nucleus": "¹⁷O of atom 97", "is": "the most changed O within 4 Å", "neighbours_(and_how_many_O_each_metal_has)": "Zn at 1.88 Å (4 O), Zn at 1.93 Å (4 O), In at 2.01 Å (5 O)", "from_the_defect_Å": 2.99, "in_the_perfect_film": "Zn at 1.95 Å (4 O), Zn at 2.03 Å (5 O), In at 2.11 Å (5 O), In at 2.21 Å (5 O)", "moved_from_there_Å": 0.56, "in_the_perfect_film_in_r²SCAN": {"C_Q_MHz": -2.12, "η": 0.27}, "C_Q_MHz": {"r²SCAN": 5.55, "LAK": 5.16, "HSE06": 5.77}, "η": {"r²SCAN": 0.4, "LAK": 0.35, "HSE06": 0.45}}, {"nucleus": "¹¹⁵In of atom 0", "is": "the nearest metal to an H on metal", "neighbours": "O at 2.08, 2.09, 2.21 and 2.31 Å; H at 1.80 Å; nearest metal Zn at 3.15 Å", "from_the_defect_Å": 1.8, "in_the_perfect_film": "O at 2.09, 2.11, 2.18, 2.22, 2.23 and 2.63 Å; nearest metal Zn at 3.11 Å", "moved_from_there_Å": 0.18, "in_the_perfect_film_in_r²SCAN": {"C_Q_MHz": -118, "η": 0.67}, "C_Q_MHz": {"r²SCAN": -317, "LAK": -312, "HSE06": -333}, "η": {"r²SCAN": 0.4, "LAK": 0.39, "HSE06": 0.41}}], "other_atoms_within_4_Å": {"columns": "the atom (and its neighbours), its distance from the defect in Å, C_Q in MHz in the perfect film in r²SCAN, the same here in r²SCAN, LAK and HSE06, and η here in r²SCAN", "rows": ["Zn 51 (4 O and 1 H, was 5 O) 2.17 22.3 -38.2 -38.6 -40.1 0.57", "O 77 (In3Zn) 2.65 3.12 1.84 1.57 2.05 0.93", "O 131 (In2Ga) 2.98 5.23 5.43 4.98 5.71 0.19", "O 132 (InGa2, was In2Ga2) 3.05 2.54 4.43 4.09 4.63 0.33", "O 157 (InGaZn) 3.17 5.85 5.79 5.30 6.01 0.15", "O 83 (In2Ga, was InGaZn) 3.23 4.73 4.43 4.06 4.70 0.61", "Zn 52 (4 O) 3.24 14.0 30.5 30.9 -31.6 0.96", "In 1 (5 O) 3.31 315 -314 -310 -335 0.55", "O 162 (GaZn3) 3.39 -2.92 -2.96 -2.72 -3.13 0.16", "Ga 40 (4 O) 3.47 21.4 16.9 16.9 17.4 0.53", "Ga 24 (4 O) 3.53 14.0 16.9 16.8 17.5 0.63", "O 136 (InZn3) 3.54 2.26 1.94 1.77 -2.10 0.99", "In 2 (5 O) 3.57 167 237 230 250 0.93", "O 166 (In2Ga) 3.60 5.32 4.24 3.90 4.47 0.45", "O 134 (In2GaZn) 3.60 1.98 1.62 -1.42 1.75 0.91", "O 106 (In2Ga) 3.71 5.29 5.14 4.68 5.40 0.75", "O 88 (InZn2) 3.88 4.35 4.27 3.94 4.43 0.06"]}, "run_times": ["r²SCAN ground state, with core levels and field gradients, in VASP, 2 runs (168 atoms): 655 to 705 s each on 16 vCPUs (AMD EPYC, Intel Xeon).", "LAK ground state, with core levels and field gradients, in VASP (168 atoms): 1,108 s on 16 vCPUs (AMD EPYC).", "HSE06 ground state, with core levels and field gradients, in VASP (168 atoms): 3,127 s on 16 vCPUs (AMD EPYC)."]}